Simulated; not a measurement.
{"formula": "K2PtCl4", "space_group": "P4/mmm", "property": "Seebeck coefficient against doping and temperature", "of": {"carriers": "electrons"}, "method": {"name": "Boltzmann equation at a constant relaxation time, on r²SCAN's bands with spin–orbit coupling and without rVV10", "program": "The DFT code and BoltzTraP2 26.3.1", "known_error": "In our only tests with gaps over 1 eV in r²SCAN, on three oxides and TiCoSb, whose gaps reach 2.2 eV, it fell short of all 14 measured coefficients, typically by a third."}, "notes": ["BoltzTraP2 interpolated the bands from 108 k-points that symmetry leaves distinct, and misses further points near the edges by about 1 meV.", "Each mass is that of one parabolic band with as many electrons and the same conductivity or Seebeck coefficient.", "While one sign of carrier conducts, the coefficient depends on how the relaxation time changes with energy, and not on its length. The second set of values has scattering in proportion to the density of states, which in doped crystals missed measurements by more, nearly always falling short, and sometimes had the wrong sign.", "The highest power factor is sought among the dopings of 10¹⁷ to 10²¹ per cm³ that give the coefficient the carriers' own sign, and leave the Fermi level within 0.5 eV of the gap.", "Doping only moves the Fermi level in the static crystal's bands, which is crude at 10²¹ per cm³. Phonon drag and polarons are left out, and whether the crystal can be so doped or so heated isn't calculated.", "The remaining notes are on the crystal's structure and ground state.", "In our tests on compounds of Rh, Ir, Pd, Pt or Au with oxygen or a halogen, the gap in r²SCAN+rVV10 was typically 30 to 50% narrower than HSE06's, which may itself be too wide.", "With spin–orbit coupling a gap in r²SCAN+rVV10 is usually too narrow, so it needn't be nearer the real one than the gap without."], "caution": "Some of these results are doubtful; see the notes after them.", "structure": {"cell": {"a": 6.958, "c": 4.045}, "sites": [["K", "2e", 0, 0.5, 0.5], ["Pt", "1a", 0, 0, 0], ["Cl", "4j", 0.2351, 0.2351, 0]], "relaxed_in": "r²SCAN+rVV10", "starting_structure": "a measured one from the Crystallography Open Database"}, "values": {"net_doping_per_cm3": [1e+18, 1e+19, 1e+20, 1e+21], "seebeck_coefficient_microvolt_per_K": {"300 K": [-538, -342, -161, -48], "600 K": [-636, -438, -246, -85], "900 K": [-686, -488, -292, -111]}, "seebeck_coefficient_with_scattering_by_density_of_states_microvolt_per_K": {"300 K": [-480, -285, -112, -31], "600 K": [-574, -377, -188, -54], "900 K": [-629, -431, -238, -74]}, "seebeck_coefficient_by_axis_microvolt_per_K": {"a": {"300 K": [-539, -343, -162, -49], "600 K": [-637, -439, -247, -86], "900 K": [-688, -490, -294, -112]}, "c": {"300 K": [-524, -327, -142, -1], "600 K": [-595, -397, -201, -23], "900 K": [-632, -434, -236, -47]}}, "conductivity_over_relaxation_time_1e18_per_ohm_m_s": {"300 K": [0.029, 0.29, 2.8, 23], "600 K": [0.027, 0.27, 2.6, 22], "900 K": [0.024, 0.24, 2.4, 20]}, "conductivity_over_relaxation_time_by_axis_1e18_per_ohm_m_s": {"a": {"300 K": [0.041, 0.41, 4.0, 34], "600 K": [0.038, 0.38, 3.8, 33], "900 K": [0.035, 0.35, 3.5, 30]}, "c": {"300 K": [0.0041, 0.04, 0.37, 1.4], "600 K": [0.003, 0.03, 0.28, 1.3], "900 K": [0.0022, 0.022, 0.2, 1.1]}}, "fermi_level_above_the_conduction_band_bottom_eV": {"300 K": [-0.1, -0.03, 0.04, 0.22], "600 K": [-0.25, -0.13, 0.0, 0.2], "900 K": [-0.43, -0.25, -0.06, 0.18]}, "conductivity_mass_in_electron_masses": {"300 K": [0.97, 0.98, 1.0, 1.2], "600 K": [1.1, 1.1, 1.1, 1.3], "900 K": [1.2, 1.2, 1.2, 1.4]}, "seebeck_mass_in_electron_masses": {"300 K": [1.4, 1.4, 1.5, 1.6], "600 K": [1.5, 1.5, 1.5, 1.5], "900 K": [1.5, 1.5, 1.5, 1.4]}, "highest_power_factor_over_relaxation_time_1e10_W_per_m_K2_s": {"300 K": 7.6, "600 K": 20, "900 K": 30}, "doping_at_that_power_factor_per_cm3": {"300 K": 2e+20, "600 K": 4e+20, "900 K": 5e+20}, "seebeck_coefficient_at_that_power_factor_microvolt_per_K": {"300 K": -120, "600 K": -146, "900 K": -166}, "gap_of_these_bands_eV": 1.87}, "ground_state": {"method": "r²SCAN+rVV10", "program": "dft", "energy_above_hull_meV_per_atom": 16, "magnetic_order": "none"}, "notes_on_the_results": {"notes": ["The bands have a gap of 1.87 eV, against a gap of 2.09 eV without spin–orbit coupling.", "Within 0.3 eV of their bottom, the conduction bands have minima at M (one valley). Valleys with a barrier of under 15 meV between them count as one.", "The values without an axis are for grains of all orientations side by side. It can conduct under 5% as well along c as it does at best, so the coefficient there is of little use."]}, "run_times": {"this_property": ["r²SCAN single point, 2 runs (7 atoms): 7 s (48 k-points) and 10 s (192 k-points) on 4 vCPUs (AMD EPYC).", "r²SCAN single point with band energies, 3 runs (7 atoms, 48 k-points): from 6 s (bands at 5 k-points) to 9 s (bands at 54 k-points) on 4 vCPUs (AMD EPYC), summing to 22 s.", "r²SCAN+SOC single point with band energies, 2 runs (7 atoms, 48 k-points): 8 s (bands at 33 k-points) and 12 s (bands at 92 k-points) on 16 vCPUs (AMD EPYC).", "r²SCAN+SOC single point with band energies (7 atoms, 48 k-points, bands at 19 k-points): 14 s on 4 vCPUs (AMD EPYC).", "BoltzTraP2, band interpolation and Boltzmann transport (7 atoms, 5 bands, 108 irreducible k-points): 4 s on 4 vCPUs (AMD EPYC).", "BoltzTraP2, band interpolation and search for valleys (7 atoms, 5 bands, 108 irreducible k-points): 2 s on 4 vCPUs (AMD EPYC).", "Together these used 9.3 vCPU-minutes."]}}